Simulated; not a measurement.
{"formula": "CsNd(SeO3)2", "space_group": "C2/c", "property": "band gap", "method": {"name": "HSE06, without phonons or spin–orbit coupling", "program": "our DFT code", "known_error": "In our tests on crystals other than halides to which it gave 4 to 6 eV, HSE06 missed 14 measured band gaps by 0.4 eV on average, nearly always too narrow, and 28 edges of absorption by as much, either way."}, "notes": ["HSE06's band edges were sought on its k-mesh, at points where the ground state's bands lie at or near their edges, and where its own levels pointed to a narrower gap. So a place that symmetry doesn't fix is usually taken from those bands, and is only rough.", "Real 4f levels can lie within the gap, and absorb light below it.", "Coordinates of k are in the reciprocal axes of the conventional cell.", "The remaining notes are on the crystal's structure and ground state.", "Nd is calculated as trivalent, with its 4f electrons held in the core, so their moment and levels are left out. Its PAW file is pslibrary's, regenerated with an added f projector that was set by agreement with VASP."], "structure": {"cell": {"a": 8.95, "b": 10.738, "c": 7.941, "beta": 109.34}, "sites": [["Cs", "4e", 0, 0.1611, 0.25], ["Nd", "4e", 0, 0.5562, 0.25], ["Se", "8f", 0.2086, 0.121, 0.804], ["O", "8f", 0.093, 0.3916, 0.0668], ["O", "8f", 0.1798, 0.2729, 0.7494], ["O", "8f", 0.2326, 0.0508, 0.6235]], "relaxed_in": "r²SCAN", "starting_structure": "a calculated one from the Alexandria database"}, "values": {"band_gap_eV": 5.44, "gap_type": "indirect", "valence_top_at": "zone-boundary point k = (0, 1, 0)", "conduction_bottom_at": "near k = (0.35, 0.32, −0.35)", "least_direct_gap_eV": 5.55, "least_direct_gap_at": "zone-boundary point k = (0, 1, 0)"}, "ground_state": {"method": "r²SCAN", "program": "our DFT code", "energy_above_hull_meV_per_atom": 0, "band_gap_eV": 4.48, "magnetic_order_without_4f_moments": "none"}, "run_times": {"this_property": ["Our DFT code, HSE06 single point with band energies (20 atoms, 18 k-points, bands at 7 k-points): 3.5 min on 16 vCPUs (Intel Xeon)."]}}